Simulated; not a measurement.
{"series": "the passivants of one O vacancy (at O203, a vacancy of O) in a stack of SiO₂ on strained Si₀.₇₅Ge₀.₂₅(001), by the passivant", "what_changes": "the passivant", "about": "These values are gathered from the members' own records, and the series may have further members that aren't given here. A pair of members is compared in the methods that have both. The methods disagree on it if two put it in opposite orders, each by more than any stated margin, and it's otherwise too close to tell if one is within that margin. Signs are counted likewise. A percentage is null where the mean size is within the margin. Agreement between methods doesn't show that they're right.", "quantities": [{"quantity": "the binding energy against the free atoms or radicals, in eV, with the Fermi level at mid-gap in Si₀.₇₅Ge₀.₂₅", "methods_and_checks": ["Plane-wave PAW DFT, with waves that fade out about a cutoff of 510 eV and end at 561, the one k-point (¼, ¼, ¼) and 0.01 eV of Gaussian smearing. The meta-GGA r²SCAN and the screened hybrid HSE06 each relaxed all the atoms, at a fixed lattice. The learned potential PET-MAD proposed the forms. Each defect is in its lowest held charge, and a group such as OH is whole unless a note says otherwise. A layer's band edges are calculated apart, in the same functional on a k-mesh, and lined up by the potential at its inner atoms. They are the bulk material's, and lack a thin layer's confinement, though a monolayer's are those of the lone sheet. A crystal's have r²SCAN's shift from spin–orbit coupling, which nothing else has, and a glass's lie in the tails of its bands. Against 10 measured activation energies of H₂'s reaction with dangling bonds and of the H's loss, with zero-point terms, HSE06 was 0.35 eV off on average (16% of their size). That missed our marks, but beat predicting no change between like cases. The others' mean misses were: HISS 0.36 eV (17%), r²SCAN 0.39 eV (18%). At the Si and Ge of a channel, its barriers counted from H₂ in the gas were on average 0.33 eV too low (21%), and its energies to free an H atom 0.48 eV too high (18%). Some of the measured barriers count from H₂ dissolved in the oxide, which could move that first error by 0.1 eV (6%) either way. Those are all in Si, SiGe, SiC or SiO₂, and no other material's, passivant's or step's energy was checked. r²SCAN's anharmonic X–H stretches were on average 2.6% from 12 measured ones, some of them on free surfaces. That failed our check, as it did no better between like cases than predicting no change. Against 10 measured levels of dangling bonds at Si and SiC under SiO₂, HSE06 was 0.58 eV off on average (28% of the gap). That failed our check, as it did no better between like cases than predicting no change. On Si its +1/0 levels were on average 0.31 eV too low (28%), and its 0/−1 levels 0.13 eV too high (12%). On SiC those of a C adatom over a second-layer C, which may not be the measured centre, were 2.01 eV too high (62%). Against 46 measured levels of main-group defects in bulk crystals, placed in the middle of such stacks' channels, HSE06 gave a value for 43, and was 0.13 eV off on average (7% of the gap). That missed our marks, but beat predicting no change between like cases. Against 24 measured levels of transition metals placed likewise, HSE06 was 0.18 eV off on average (13% of the gap). That passed our check. Against 9 measured levels in insulators, which are less surely assigned, HSE06 gave a value for 7, and was 0.54 eV off on average (8% of the insulator's calculated gap), mostly too low. That missed our marks, but beat predicting no change between like cases. Against 36 measured valence offsets at insulators, HSE06 was 0.73 eV off on average (36% of their size), mostly too low. That missed our marks, but beat predicting no change between like cases. HSE06's isotropic hyperfine couplings were a median of 22% from 9 measured ones. That missed our marks, but beat predicting no change between like cases. On SiO₂ on strained Si₀.₇₅Ge₀.₂₅(001): The disorder of so small a cell leaves a built-in field of about 0.5 V/nm in the film, in HSE06, which shifts its levels with depth. The alloy's order has two planes of pure Si and two of half Ge in turn, which a trend with depth will follow. The three planes beside interface 2 have no Ge."], "members": [{"member": "2 F", "HSE06": 9.84, "HISS": 10.17, "r²SCAN": 10.39}, {"member": "2 H", "HSE06": 4.92, "HISS": 5.12, "r²SCAN": 5.16}, {"member": "F", "note": "At mid-gap HSE06 has the charge 0 when bare, and +1 with the passivant.", "HSE06": 4.1, "HISS": 4.36, "r²SCAN": 4.33}, {"member": "H", "note": "With the passivant: In charge −1 the atoms ended in different forms in HSE06 and r²SCAN, so part of their difference is one of structure. With the passivant: In HSE06's charge −1 the defect's rebonding has left Si84 short of a bond, about 5 Å away and 3.5 Å into the Si₀.₇₅Ge₀.₂₅ from interface 1, strained Si₀.₇₅Ge₀.₂₅(001) under SiO₂. A carrier on such an atom counts as staying at the defect, but the place given and the model of the images don't follow it there. ", "HSE06": 1.38, "HISS": 1.49, "r²SCAN": 1.6}, {"member": "NH", "HSE06": 5.77, "HISS": 5.96, "r²SCAN": 5.94}], "agreement": {"margin": 0.05, "all methods": {"on_each_member's_sign": {"agree": 5, "disagree": 0}, "on_each_pair's_order": {"agree": 10, "disagree": 0}}, "HISS against HSE06": {"on_each_member's_sign": {"agree": 5, "disagree": 0}, "on_each_pair's_order": {"agree": 10, "disagree": 0}, "mean_difference": 0.218, "mean_absolute_difference_as_percent_of_the_mean_size": 4.2, "mean_absolute_difference_in_changes_between_members_as_percent_of_their_mean_size": 2.7}, "r²SCAN against HSE06": {"on_each_member's_sign": {"agree": 5, "disagree": 0}, "on_each_pair's_order": {"agree": 10, "disagree": 0}, "mean_difference": 0.282, "mean_absolute_difference_as_percent_of_the_mean_size": 5.4, "mean_absolute_difference_in_changes_between_members_as_percent_of_their_mean_size": 4.2}}}, {"quantity": "the energy that passivation takes up, in eV, with atoms exchanged with their elements and the Fermi level at mid-gap in Si₀.₇₅Ge₀.₂₅", "methods_and_checks": ["Plane-wave PAW DFT, with waves that fade out about a cutoff of 510 eV and end at 561, the one k-point (¼, ¼, ¼) and 0.01 eV of Gaussian smearing. The meta-GGA r²SCAN and the screened hybrid HSE06 each relaxed all the atoms, at a fixed lattice. The learned potential PET-MAD proposed the forms. Each defect is in its lowest held charge, and a group such as OH is whole unless a note says otherwise. A layer's band edges are calculated apart, in the same functional on a k-mesh, and lined up by the potential at its inner atoms. They are the bulk material's, and lack a thin layer's confinement, though a monolayer's are those of the lone sheet. A crystal's have r²SCAN's shift from spin–orbit coupling, which nothing else has, and a glass's lie in the tails of its bands. Against 10 measured activation energies of H₂'s reaction with dangling bonds and of the H's loss, with zero-point terms, HSE06 was 0.35 eV off on average (16% of their size). That missed our marks, but beat predicting no change between like cases. The others' mean misses were: HISS 0.36 eV (17%), r²SCAN 0.39 eV (18%). At the Si and Ge of a channel, its barriers counted from H₂ in the gas were on average 0.33 eV too low (21%), and its energies to free an H atom 0.48 eV too high (18%). Some of the measured barriers count from H₂ dissolved in the oxide, which could move that first error by 0.1 eV (6%) either way. Those are all in Si, SiGe, SiC or SiO₂, and no other material's, passivant's or step's energy was checked. r²SCAN's anharmonic X–H stretches were on average 2.6% from 12 measured ones, some of them on free surfaces. That failed our check, as it did no better between like cases than predicting no change. Against 10 measured levels of dangling bonds at Si and SiC under SiO₂, HSE06 was 0.58 eV off on average (28% of the gap). That failed our check, as it did no better between like cases than predicting no change. On Si its +1/0 levels were on average 0.31 eV too low (28%), and its 0/−1 levels 0.13 eV too high (12%). On SiC those of a C adatom over a second-layer C, which may not be the measured centre, were 2.01 eV too high (62%). Against 46 measured levels of main-group defects in bulk crystals, placed in the middle of such stacks' channels, HSE06 gave a value for 43, and was 0.13 eV off on average (7% of the gap). That missed our marks, but beat predicting no change between like cases. Against 24 measured levels of transition metals placed likewise, HSE06 was 0.18 eV off on average (13% of the gap). That passed our check. Against 9 measured levels in insulators, which are less surely assigned, HSE06 gave a value for 7, and was 0.54 eV off on average (8% of the insulator's calculated gap), mostly too low. That missed our marks, but beat predicting no change between like cases. Against 36 measured valence offsets at insulators, HSE06 was 0.73 eV off on average (36% of their size), mostly too low. That missed our marks, but beat predicting no change between like cases. HSE06's isotropic hyperfine couplings were a median of 22% from 9 measured ones. That missed our marks, but beat predicting no change between like cases. On SiO₂ on strained Si₀.₇₅Ge₀.₂₅(001): The disorder of so small a cell leaves a built-in field of about 0.5 V/nm in the film, in HSE06, which shifts its levels with depth. The alloy's order has two planes of pure Si and two of half Ge in turn, which a trend with depth will follow. The three planes beside interface 2 have no Ge."], "members": [{"member": "2 F", "HSE06": -8.29, "HISS": -8.88, "r²SCAN": -8.68}, {"member": "2 H", "HSE06": -0.39, "HISS": -0.6, "r²SCAN": -0.49}, {"member": "F", "note": "At mid-gap HSE06 has the charge 0 when bare, and +1 with the passivant.", "HSE06": -3.33, "HISS": -3.71, "r²SCAN": -3.47}, {"member": "H", "note": "With the passivant: In charge −1 the atoms ended in different forms in HSE06 and r²SCAN, so part of their difference is one of structure. With the passivant: In HSE06's charge −1 the defect's rebonding has left Si84 short of a bond, about 5 Å away and 3.5 Å into the Si₀.₇₅Ge₀.₂₅ from interface 1, strained Si₀.₇₅Ge₀.₂₅(001) under SiO₂. A carrier on such an atom counts as staying at the defect, but the place given and the model of the images don't follow it there. ", "HSE06": 0.88, "HISS": 0.77, "r²SCAN": 0.73}, {"member": "NH", "HSE06": -2.31, "HISS": -2.65, "r²SCAN": -2.48}], "agreement": {"margin": 0.05, "all methods": {"on_each_member's_sign": {"agree": 5, "disagree": 0}, "on_each_pair's_order": {"agree": 10, "disagree": 0}}, "HISS against HSE06": {"on_each_member's_sign": {"agree": 5, "disagree": 0}, "on_each_pair's_order": {"agree": 10, "disagree": 0}, "mean_difference": -0.326, "mean_absolute_difference_as_percent_of_the_mean_size": 10.7, "mean_absolute_difference_in_changes_between_members_as_percent_of_their_mean_size": 5.3}, "r²SCAN against HSE06": {"on_each_member's_sign": {"agree": 5, "disagree": 0}, "on_each_pair's_order": {"agree": 10, "disagree": 0}, "mean_difference": -0.19, "mean_absolute_difference_as_percent_of_the_mean_size": 6.3, "mean_absolute_difference_in_changes_between_members_as_percent_of_their_mean_size": 2.9}}}, {"quantity": "the level +2/0 with the passivant, in eV over the valence edge of Si₀.₇₅Ge₀.₂₅", "methods_and_checks": ["Plane-wave PAW DFT, with waves that fade out about a cutoff of 510 eV and end at 561, the one k-point (¼, ¼, ¼) and 0.01 eV of Gaussian smearing. The meta-GGA r²SCAN and the screened hybrid HSE06 each relaxed all the atoms, at a fixed lattice. The learned potential PET-MAD proposed the forms. Each defect is in its lowest held charge, and a group such as OH is whole unless a note says otherwise. A layer's band edges are calculated apart, in the same functional on a k-mesh, and lined up by the potential at its inner atoms. They are the bulk material's, and lack a thin layer's confinement, though a monolayer's are those of the lone sheet. A crystal's have r²SCAN's shift from spin–orbit coupling, which nothing else has, and a glass's lie in the tails of its bands. Against 10 measured activation energies of H₂'s reaction with dangling bonds and of the H's loss, with zero-point terms, HSE06 was 0.35 eV off on average (16% of their size). That missed our marks, but beat predicting no change between like cases. The others' mean misses were: HISS 0.36 eV (17%), r²SCAN 0.39 eV (18%). At the Si and Ge of a channel, its barriers counted from H₂ in the gas were on average 0.33 eV too low (21%), and its energies to free an H atom 0.48 eV too high (18%). Some of the measured barriers count from H₂ dissolved in the oxide, which could move that first error by 0.1 eV (6%) either way. Those are all in Si, SiGe, SiC or SiO₂, and no other material's, passivant's or step's energy was checked. r²SCAN's anharmonic X–H stretches were on average 2.6% from 12 measured ones, some of them on free surfaces. That failed our check, as it did no better between like cases than predicting no change. Against 10 measured levels of dangling bonds at Si and SiC under SiO₂, HSE06 was 0.58 eV off on average (28% of the gap). That failed our check, as it did no better between like cases than predicting no change. On Si its +1/0 levels were on average 0.31 eV too low (28%), and its 0/−1 levels 0.13 eV too high (12%). On SiC those of a C adatom over a second-layer C, which may not be the measured centre, were 2.01 eV too high (62%). Against 46 measured levels of main-group defects in bulk crystals, placed in the middle of such stacks' channels, HSE06 gave a value for 43, and was 0.13 eV off on average (7% of the gap). That missed our marks, but beat predicting no change between like cases. Against 24 measured levels of transition metals placed likewise, HSE06 was 0.18 eV off on average (13% of the gap). That passed our check. Against 9 measured levels in insulators, which are less surely assigned, HSE06 gave a value for 7, and was 0.54 eV off on average (8% of the insulator's calculated gap), mostly too low. That missed our marks, but beat predicting no change between like cases. Against 36 measured valence offsets at insulators, HSE06 was 0.73 eV off on average (36% of their size), mostly too low. That missed our marks, but beat predicting no change between like cases. HSE06's isotropic hyperfine couplings were a median of 22% from 9 measured ones. That missed our marks, but beat predicting no change between like cases. On SiO₂ on strained Si₀.₇₅Ge₀.₂₅(001): The disorder of so small a cell leaves a built-in field of about 0.5 V/nm in the film, in HSE06, which shifts its levels with depth. The alloy's order has two planes of pure Si and two of half Ge in turn, which a trend with depth will follow. The three planes beside interface 2 have no Ge."], "members": [{"member": "2 F", "r²SCAN": -1.01}, {"member": "2 H", "HSE06": -0.67, "HISS": -0.59, "TASK": -1.12, "r²SCAN": -0.88}]}, {"quantity": "the level +1/0 with the passivant, in eV over the valence edge of Si₀.₇₅Ge₀.₂₅", "methods_and_checks": ["Plane-wave PAW DFT, with waves that fade out about a cutoff of 510 eV and end at 561, the one k-point (¼, ¼, ¼) and 0.01 eV of Gaussian smearing. The meta-GGA r²SCAN and the screened hybrid HSE06 each relaxed all the atoms, at a fixed lattice. The learned potential PET-MAD proposed the forms. Each defect is in its lowest held charge, and a group such as OH is whole unless a note says otherwise. A layer's band edges are calculated apart, in the same functional on a k-mesh, and lined up by the potential at its inner atoms. They are the bulk material's, and lack a thin layer's confinement, though a monolayer's are those of the lone sheet. A crystal's have r²SCAN's shift from spin–orbit coupling, which nothing else has, and a glass's lie in the tails of its bands. Against 10 measured activation energies of H₂'s reaction with dangling bonds and of the H's loss, with zero-point terms, HSE06 was 0.35 eV off on average (16% of their size). That missed our marks, but beat predicting no change between like cases. The others' mean misses were: HISS 0.36 eV (17%), r²SCAN 0.39 eV (18%). At the Si and Ge of a channel, its barriers counted from H₂ in the gas were on average 0.33 eV too low (21%), and its energies to free an H atom 0.48 eV too high (18%). Some of the measured barriers count from H₂ dissolved in the oxide, which could move that first error by 0.1 eV (6%) either way. Those are all in Si, SiGe, SiC or SiO₂, and no other material's, passivant's or step's energy was checked. r²SCAN's anharmonic X–H stretches were on average 2.6% from 12 measured ones, some of them on free surfaces. That failed our check, as it did no better between like cases than predicting no change. Against 10 measured levels of dangling bonds at Si and SiC under SiO₂, HSE06 was 0.58 eV off on average (28% of the gap). That failed our check, as it did no better between like cases than predicting no change. On Si its +1/0 levels were on average 0.31 eV too low (28%), and its 0/−1 levels 0.13 eV too high (12%). On SiC those of a C adatom over a second-layer C, which may not be the measured centre, were 2.01 eV too high (62%). Against 46 measured levels of main-group defects in bulk crystals, placed in the middle of such stacks' channels, HSE06 gave a value for 43, and was 0.13 eV off on average (7% of the gap). That missed our marks, but beat predicting no change between like cases. Against 24 measured levels of transition metals placed likewise, HSE06 was 0.18 eV off on average (13% of the gap). That passed our check. Against 9 measured levels in insulators, which are less surely assigned, HSE06 gave a value for 7, and was 0.54 eV off on average (8% of the insulator's calculated gap), mostly too low. That missed our marks, but beat predicting no change between like cases. Against 36 measured valence offsets at insulators, HSE06 was 0.73 eV off on average (36% of their size), mostly too low. That missed our marks, but beat predicting no change between like cases. HSE06's isotropic hyperfine couplings were a median of 22% from 9 measured ones. That missed our marks, but beat predicting no change between like cases. On SiO₂ on strained Si₀.₇₅Ge₀.₂₅(001): The disorder of so small a cell leaves a built-in field of about 0.5 V/nm in the film, in HSE06, which shifts its levels with depth. The alloy's order has two planes of pure Si and two of half Ge in turn, which a trend with depth will follow. The three planes beside interface 2 have no Ge."], "members": [{"member": "F", "HSE06": 0.61, "HISS": 0.81, "TASK": 0.19, "r²SCAN": 0.23}, {"member": "H", "note": "With the passivant: In charge −1 the atoms ended in different forms in HSE06 and r²SCAN, so part of their difference is one of structure. With the passivant: In HSE06's charge −1 the defect's rebonding has left Si84 short of a bond, about 5 Å away and 3.5 Å into the Si₀.₇₅Ge₀.₂₅ from interface 1, strained Si₀.₇₅Ge₀.₂₅(001) under SiO₂. A carrier on such an atom counts as staying at the defect, but the place given and the model of the images don't follow it there. ", "HSE06": 0.39, "HISS": 0.49, "TASK": 0.11, "r²SCAN": 0.08}], "agreement": {"margin": 0.05, "HISS against HSE06": {"on_each_member's_sign": {"agree": 2, "disagree": 0}, "on_each_pair's_order": {"agree": 1, "disagree": 0}, "mean_difference": 0.15, "mean_absolute_difference_as_percent_of_the_mean_size": 30.0, "mean_absolute_difference_in_changes_between_members_as_percent_of_their_mean_size": 45.5}, "TASK against HSE06": {"on_each_member's_sign": {"agree": 2, "disagree": 0}, "on_each_pair's_order": {"agree": 1, "disagree": 0}, "mean_difference": -0.35, "mean_absolute_difference_as_percent_of_the_mean_size": 70.0, "mean_absolute_difference_in_changes_between_members_as_percent_of_their_mean_size": 63.6}, "r²SCAN against HSE06": {"on_each_member's_sign": {"agree": 2, "disagree": 0}, "on_each_pair's_order": {"agree": 1, "disagree": 0}, "mean_difference": -0.345, "mean_absolute_difference_as_percent_of_the_mean_size": 69.0, "mean_absolute_difference_in_changes_between_members_as_percent_of_their_mean_size": 31.8}}}, {"quantity": "the level 0/−1 with the passivant, in eV over the valence edge of Si₀.₇₅Ge₀.₂₅", "methods_and_checks": ["Plane-wave PAW DFT, with waves that fade out about a cutoff of 510 eV and end at 561, the one k-point (¼, ¼, ¼) and 0.01 eV of Gaussian smearing. The meta-GGA r²SCAN and the screened hybrid HSE06 each relaxed all the atoms, at a fixed lattice. The learned potential PET-MAD proposed the forms. Each defect is in its lowest held charge, and a group such as OH is whole unless a note says otherwise. A layer's band edges are calculated apart, in the same functional on a k-mesh, and lined up by the potential at its inner atoms. They are the bulk material's, and lack a thin layer's confinement, though a monolayer's are those of the lone sheet. A crystal's have r²SCAN's shift from spin–orbit coupling, which nothing else has, and a glass's lie in the tails of its bands. Against 10 measured activation energies of H₂'s reaction with dangling bonds and of the H's loss, with zero-point terms, HSE06 was 0.35 eV off on average (16% of their size). That missed our marks, but beat predicting no change between like cases. The others' mean misses were: HISS 0.36 eV (17%), r²SCAN 0.39 eV (18%). At the Si and Ge of a channel, its barriers counted from H₂ in the gas were on average 0.33 eV too low (21%), and its energies to free an H atom 0.48 eV too high (18%). Some of the measured barriers count from H₂ dissolved in the oxide, which could move that first error by 0.1 eV (6%) either way. Those are all in Si, SiGe, SiC or SiO₂, and no other material's, passivant's or step's energy was checked. r²SCAN's anharmonic X–H stretches were on average 2.6% from 12 measured ones, some of them on free surfaces. That failed our check, as it did no better between like cases than predicting no change. Against 10 measured levels of dangling bonds at Si and SiC under SiO₂, HSE06 was 0.58 eV off on average (28% of the gap). That failed our check, as it did no better between like cases than predicting no change. On Si its +1/0 levels were on average 0.31 eV too low (28%), and its 0/−1 levels 0.13 eV too high (12%). On SiC those of a C adatom over a second-layer C, which may not be the measured centre, were 2.01 eV too high (62%). Against 46 measured levels of main-group defects in bulk crystals, placed in the middle of such stacks' channels, HSE06 gave a value for 43, and was 0.13 eV off on average (7% of the gap). That missed our marks, but beat predicting no change between like cases. Against 24 measured levels of transition metals placed likewise, HSE06 was 0.18 eV off on average (13% of the gap). That passed our check. Against 9 measured levels in insulators, which are less surely assigned, HSE06 gave a value for 7, and was 0.54 eV off on average (8% of the insulator's calculated gap), mostly too low. That missed our marks, but beat predicting no change between like cases. Against 36 measured valence offsets at insulators, HSE06 was 0.73 eV off on average (36% of their size), mostly too low. That missed our marks, but beat predicting no change between like cases. HSE06's isotropic hyperfine couplings were a median of 22% from 9 measured ones. That missed our marks, but beat predicting no change between like cases. On SiO₂ on strained Si₀.₇₅Ge₀.₂₅(001): The disorder of so small a cell leaves a built-in field of about 0.5 V/nm in the film, in HSE06, which shifts its levels with depth. The alloy's order has two planes of pure Si and two of half Ge in turn, which a trend with depth will follow. The three planes beside interface 2 have no Ge."], "members": [{"member": "F", "HSE06": 0.92, "TASK": 0.83, "r²SCAN": 0.67}, {"member": "H", "note": "With the passivant: In charge −1 the atoms ended in different forms in HSE06 and r²SCAN, so part of their difference is one of structure. With the passivant: In HSE06's charge −1 the defect's rebonding has left Si84 short of a bond, about 5 Å away and 3.5 Å into the Si₀.₇₅Ge₀.₂₅ from interface 1, strained Si₀.₇₅Ge₀.₂₅(001) under SiO₂. A carrier on such an atom counts as staying at the defect, but the place given and the model of the images don't follow it there. ", "HSE06": 0.94, "HISS": 1.28, "TASK": 1.09, "r²SCAN": 0.69}]}]}